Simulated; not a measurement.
{"formula": "In2(N2H6)F8·2H2O", "space_group": "P-1", "property": "band gap under pressure", "method": {"name": "r²SCAN+rVV10, from cells of slightly less and more volume with the shape and atoms relaxed, at 0 K", "program": "dft", "known_error": "In our tests of r²SCAN on nine mostly stiff crystals without moments, the gap's dE/d ln V was on average 1.0 eV from the measured one and its dE/dP 7 meV per GPa, though a soft crystal's error per GPa can be many times that."}, "notes": ["Its molecules, chains or layers are only weakly bound to one another, so the modulus, and any slope per GPa, is rough.", "The remaining notes are on the crystal's structure and ground state.", "The gap in r²SCAN+rVV10 is typically 20 to 30% too narrow, by our tests."], "structure": {"cell": {"a": 5.725, "b": 6.148, "c": 6.743, "alpha": 70.21, "beta": 89.8, "gamma": 81.11}, "sites": [["N", "2i", 0.0632, 0.0345, 0.0732], ["H", "2i", 0.0516, 0.9427, 0.8098], ["H", "2i", 0.0989, 0.3858, 0.2901], ["H", "2i", 0.119, 0.1916, 0.9877], ["H", "2i", 0.2055, 0.9044, 0.1429], ["H", "2i", 0.2301, 0.1325, 0.4439], ["In", "2i", 0.4379, 0.5861, 0.7226], ["O", "2i", 0.2432, 0.2668, 0.3117], ["F", "2i", 0.1391, 0.4264, 0.7783], ["F", "2i", 0.2166, 0.9173, 0.6334], ["F", "2i", 0.3744, 0.6794, 0.0072], ["F", "2i", 0.3869, 0.6918, 0.3829]], "relaxed_in": "r²SCAN+rVV10", "starting_structure": "a measured one from the Crystallography Open Database"}, "values": {"gap_slope_with_pressure_meV_per_GPa": 40.7, "gap_slope_with_log_volume_eV": -1.93, "least_direct_gap_slope_with_log_volume_eV": -2.24, "hydrostatic_bulk_modulus_GPa": 47.4}, "ground_state": {"method": "r²SCAN+rVV10", "program": "dft", "energy_above_hull_meV_per_atom": 38, "band_gap_eV": 5.78, "magnetic_order": "none"}, "notes_on_the_results": {"notes": ["With 2% less and more volume (steps of 0.02 in ln V), and the shape and atoms relaxed, the pressure changes by +0.98 and −0.92 GPa, which is a bulk modulus of 47.4 GPa. Each 1% of volume changes a by 0.41%, b by 0.60% and c by 0.16%, and the angles too.", "The r²SCAN+rVV10 gap changes by +35 meV when squeezed and by −42 meV when stretched, so dE/d ln V is −1.93 eV and dE/dP is 40.7 meV per GPa.", "The least direct gap changes by +41 meV when squeezed and by −48 meV when stretched, so its dE/d ln V is −2.24 eV and its dE/dP is 47.2 meV per GPa."]}, "run_times": {"this_property": ["r²SCAN+rVV10 relaxation in a fixed cell, 9 runs (24 atoms, 180 k-points): from 13 s (1 step) to 37 s (6 steps) on 16 vCPUs (AMD EPYC), summing to 4.0 min.", "r²SCAN+rVV10 single point with band energies, 3 runs (24 atoms, 48 k-points, bands at 98 k-points): 9 to 11 s each on 16 vCPUs (AMD EPYC), summing to 29 s.", "Together these used 72 vCPU-minutes."]}}